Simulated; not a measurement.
{"material": "amorphous SiO₂/largely crystalline HfO₂ with an oxide layer of 50% Ca and 50% Mg", "family": "dipole layers between amorphous silica and largely crystalline hafnia", "design": {"dopant": "Mg", "codopant": "Ca", "share": 50}, "added_cations_1e14_per_cm2": {"Ca": 3.63, "Mg": 3.63}, "method": "Learned potentials made this structure. NEP89 quenched the two films, and PET-MAD relaxed them, and then, with every mass set to 25 u, melted the middle of the stack at 5000 K, held it at 3200 K for 4.5 ps, cooled it to 1400 K in 9 ps and then to 100 K, and relaxed it. r²SCAN at 500 eV (PAW, Γ point, dipole correction) then relaxed it for up to 12 steps, towards 0.12 eV/Å. Atoms tagged 0 stayed where the potentials put them, and those tagged 2 moved as one body. The undoped stacks' and crystalline oxides' values were calculated beforehand in the DFT code, with the same PAW files. A threshold shift is the vacuum step of a blank, which is the same stack with a layer of HfO₂, less this stack's.", "check_against_measurements": "This method missed its check: for six elements, differences between mean shifts were 0.32 V off, where 0.25 was allowed and predicting no change gives 0.44. That supports a large change's direction, and not its size. The other quantities are unchecked. No measured shift was compared for Ca.", "limits": "There is no silicon channel, gate metal or fixed charge, and the layer was put at the interface by hand. The potentials have no explicit long-range electrostatics. PET-MAD's energies favour large dipoles more than r²SCAN's do, so it probably exaggerates differences between layers. The slab's free faces can set its gap. The melt's height is fixed by an assumed volume for each oxide, which the added thickness mostly repeats.", "note": "This is one small glass. Its step scatters from glass to glass by 0.6 to 1.2 V, depending on the layer, so only the mean of many is a prediction. A state's shares are as the DFT code divides it among the atoms, and another division would give other shares.", "zero_of_the_shifts": "The blank only adds HfO₂ to HfO₂, which should shift nothing, yet its vacuum step lies 0.26 ± 0.05 V from that of the stack with no layer, for an unknown cause. So the zero of these shifts is unsure by about that much, and those from the blank were mostly more negative than the measured ones.", "threshold_shift_of_all_cells_V": {"mean": -0.598, "standard_error": 0.076, "cells": 128, "mean_from_the_stack_with_no_layer": -0.333}, "r2SCAN": {"vacuum_step_hafnia_less_silica_eV": 0.217, "slab_gap_eV": 3.885, "highest_filled_state_shares": {"O": 0.95, "Si": 0.0, "Hf": 0.04, "Ca": 0.0, "Mg": 0.01}, "lowest_empty_state_shares": {"O": 0.68, "Si": 0.25, "Hf": 0.02, "Ca": 0.01, "Mg": 0.05}, "threshold_shift_V": -1.742, "largest_force_left_eV_per_angstrom": 0.09, "dopants": {"Ca": {"effective_coordination_number": 4.97, "oxygen_bond_angstrom": 2.357, "share_of_its_oxygens_on_Si": 0.06, "share_of_its_oxygens_on_Hf": 0.94}, "Mg": {"effective_coordination_number": 4.3, "oxygen_bond_angstrom": 2.014, "share_of_its_oxygens_on_Si": 0.5, "share_of_its_oxygens_on_Hf": 0.61}}, "Si_O_Si_bridges": 44, "oxygens_on_one_Si": 8, "O_O_bonds": 0}, "structure_from_the_learned_potentials": {"cell_angstrom": [10.5, 10.5, 28.0], "elements": "O Si Si O O O Si O O O O Si O Si Si O Si Si O O O Si Si O O O O O O O O O Si O O O Si Si O O O Si O O O O Si O Si O Si O O O O Si O O Si Si O O Si Si O O Si O Si O O O Hf O O Hf O O Hf O O O Hf Hf Hf O O Hf O O Hf O O Hf O O O Hf O O O O O O Hf Hf O O O O O O O O O O O Hf Hf O O O O O O Hf Hf O O Hf O O Hf Hf Hf O O O O Hf O Hf Hf Hf O Ca O Ca O O Mg Ca O O Mg Mg O O Ca Mg", "tags": "1101111001111010111110111011011110010100000000110000011001111100100100001221221122211221221112221111111221112112122212211121221222112222211112211111111111111111", "positions_angstrom": [[1.659, 2.916, 9.594], [2.315, 8.574, 9.11], [0.545, 3.571, 8.668], [9.946, 4.003, 9.845], [8.377, 1.724, 9.492], [0.952, 2.343, 12.094], [7.162, 4.068, 12.373], [4.433, 6.752, 5.081], [5.133, 9.379, 5.577], [1.616, 8.766, 10.545], [4.821, 5.424, 9.376], [8.345, 6.609, 11.188], [9.385, 0.821, 12.808], [8.955, 9.348, 6.718], [7.117, 9.299, 10.919], [5.259, 4.156, 5.137], [2.15, 9.021, 12.065], [8.102, 0.087, 13.46], [1.994, 7.675, 12.959], [4.94, 1.299, 10.19], [7.329, 7.852, 11.494], [8.358, 6.497, 7.972], [4.703, 2.194, 11.558], [8.33, 3.138, 11.707], [5.714, 3.496, 11.796], [4.256, 7.725, 7.519], [8.703, 6.597, 9.555], [0.492, 5.668, 14.774], [6.817, 6.023, 7.895], [7.25, 4.16, 13.958], [6.996, 10.339, 12.178], [8.898, 0.806, 17.174], [4.879, 10.462, 9.242], [9.848, 2.943, 7.694], [9.446, 10.3, 7.932], [7.072, 0.828, 14.491], [4.066, 5.213, 5.515], [1.821, 3.354, 11.187], [5.896, 3.523, 7.548], [5.955, 1.586, 5.622], [10.474, 4.151, 5.405], [6.244, 3.152, 6.002], [1.408, 8.662, 7.755], [2.59, 8.597, 5.514], [10.284, 9.016, 5.792], [8.441, 7.936, 7.292], [8.52, 3.223, 10.099], [0.031, 0.612, 10.367], [6.064, 0.06, 6.236], [7.864, 3.404, 5.815], [1.165, 8.214, 6.222], [2.559, 4.74, 5.068], [1.379, 4.453, 7.571], [8.421, 9.651, 10.09], [1.841, 4.879, 11.697], [1.242, 4.994, 6.019], [0.971, 6.608, 6.051], [2.732, 6.951, 9.252], [0.264, 0.875, 11.972], [9.231, 0.353, 9.428], [5.802, 9.365, 9.995], [7.266, 4.052, 9.513], [9.262, 3.897, 6.48], [3.867, 6.323, 8.308], [3.412, 9.78, 9.089], [5.434, 0.229, 7.736], [4.122, 8.143, 5.921], [3.756, 9.248, 12.368], [6.134, 4.733, 8.609], [9.126, 5.378, 7.121], [7.634, 10.082, 6.079], [3.843, 5.244, 7.114], [1.65, 4.383, 15.793], [5.507, 7.581, 21.116], [5.506, 10.304, 20.922], [0.156, 1.931, 17.19], [9.007, 7.58, 21.114], [7.259, 5.095, 22.877], [3.966, 7.743, 13.859], [7.233, 3.632, 19.175], [9.009, 10.304, 20.923], [0.256, 2.654, 22.927], [9.007, 3.802, 22.504], [8.868, 4.966, 18.776], [7.338, 2.18, 17.748], [3.756, 5.095, 22.877], [9.005, 2.33, 21.114], [3.952, 7.33, 17.367], [3.756, 7.903, 22.929], [7.256, 2.653, 22.932], [8.968, 9.908, 18.723], [9.056, 3.357, 17.462], [3.347, 3.615, 15.407], [9.008, 9.051, 22.506], [0.257, 7.903, 22.928], [0.258, 10.346, 22.879], [5.422, 5.942, 17.099], [2.164, 4.962, 18.882], [5.85, 3.326, 17.057], [7.234, 0.94, 19.306], [7.223, 6.139, 19.283], [0.319, 8.996, 18.44], [0.22, 1.04, 19.225], [0.256, 5.096, 22.877], [2.007, 3.801, 22.503], [6.969, 9.63, 15.786], [3.804, 6.273, 19.251], [3.187, 7.82, 15.616], [7.257, 10.344, 22.879], [3.551, 8.937, 18.536], [8.438, 8.76, 16.957], [9.009, 5.055, 20.919], [3.784, 3.731, 18.814], [2.008, 10.304, 20.922], [5.508, 5.055, 20.921], [5.508, 2.33, 21.116], [5.992, 0.569, 17.093], [5.508, 3.802, 22.504], [7.256, 6.466, 21.403], [9.628, 6.54, 12.069], [2.2, 5.986, 17.136], [8.738, 6.016, 17.07], [2.007, 2.329, 21.114], [1.844, 0.787, 17.106], [3.757, 2.654, 22.93], [3.757, 1.215, 21.405], [5.526, 4.709, 18.744], [7.258, 7.903, 22.931], [2.006, 5.055, 20.921], [2.007, 9.051, 22.505], [0.226, 5.824, 19.223], [5.693, 8.522, 17.182], [0.256, 6.465, 21.403], [5.508, 9.051, 22.506], [0.256, 1.215, 21.404], [2.006, 7.581, 21.112], [3.757, 10.345, 22.88], [3.814, 0.853, 19.229], [7.25, 8.936, 19.202], [1.959, 10.228, 18.795], [5.562, 8.887, 14.457], [7.256, 1.215, 21.405], [3.756, 6.466, 21.403], [5.515, 9.967, 18.791], [3.438, 3.152, 11.222], [9.046, 4.488, 15.27], [1.324, 3.549, 17.709], [5.318, 4.542, 15.135], [0.292, 2.904, 15.436], [4.473, 5.937, 13.347], [5.274, 10.381, 13.252], [10.456, 7.454, 16.691], [1.273, 10.277, 12.581], [8.421, 9.269, 14.303], [7.247, 7.378, 17.79], [4.011, 5.02, 11.708], [4.469, 1.487, 12.919], [7.243, 5.486, 11.622], [3.836, 2.122, 17.185], [0.771, 6.134, 12.846]]}, "structure_after_r2SCAN": {"cell_angstrom": [10.5, 10.5, 28.0], "elements": "O Si Si O O O Si O O O O Si O Si Si O Si Si O O O Si Si O O O O O O O O O Si O O O Si Si O O O Si O O O O Si O Si O Si O O O O Si O O Si Si O O Si Si O O Si O Si O O O Hf O O Hf O O Hf O O O Hf Hf Hf O O Hf O O Hf O O Hf O O O Hf O O O O O O Hf Hf O O O O O O O O O O O Hf Hf O O O O O O Hf Hf O O Hf O O Hf Hf Hf O O O O Hf O Hf Hf Hf O Ca O Ca O O Mg Ca O O Mg Mg O O Ca Mg", "tags": "1101111001111010111110111011011110010100000000110000011001111100100100001221221122211221221112221111111221112112122212211121221222112222211112211111111111111111", "positions_angstrom": [[1.604, 2.747, 9.538], [2.273, 8.555, 9.124], [0.545, 3.571, 8.668], [9.956, 3.964, 9.862], [8.361, 1.706, 9.39], [0.812, 2.162, 12.092], [7.065, 3.925, 12.24], [4.433, 6.752, 5.081], [5.133, 9.379, 5.577], [1.557, 8.719, 10.542], [4.805, 5.398, 9.372], [8.381, 6.543, 11.165], [9.212, 0.627, 12.833], [8.955, 9.348, 6.718], [6.991, 9.171, 10.873], [5.259, 4.156, 5.137], [2.0, 8.832, 12.109], [7.985, -0.229, 13.458], [1.864, 7.404, 12.869], [4.949, 1.186, 10.155], [7.272, 7.713, 11.369], [8.358, 6.497, 7.972], [4.747, 2.058, 11.519], [8.254, 2.984, 11.621], [5.631, 3.469, 11.499], [4.256, 7.725, 7.519], [8.742, 6.548, 9.533], [0.291, 4.756, 14.502], [6.817, 6.023, 7.895], [7.018, 3.764, 13.806], [6.864, 10.139, 12.179], [8.634, -0.322, 16.851], [4.837, 10.371, 9.206], [9.848, 2.943, 7.694], [9.446, 10.3, 7.932], [7.046, 0.384, 14.635], [4.066, 5.213, 5.515], [1.736, 3.1, 11.158], [5.896, 3.523, 7.548], [5.955, 1.586, 5.622], [10.474, 4.151, 5.405], [6.244, 3.152, 6.002], [1.408, 8.662, 7.755], [2.59, 8.597, 5.514], [10.284, 9.016, 5.792], [8.441, 7.936, 7.292], [8.519, 3.176, 10.037], [-0.104, 0.454, 10.429], [6.064, 0.06, 6.236], [7.864, 3.404, 5.815], [1.165, 8.214, 6.222], [2.559, 4.74, 5.068], [1.379, 4.453, 7.571], [8.212, 9.639, 9.979], [1.779, 4.656, 11.538], [1.242, 4.994, 6.019], [0.971, 6.608, 6.051], [2.727, 6.937, 9.247], [0.114, 0.684, 12.037], [9.144, 0.298, 9.424], [5.659, 9.205, 9.967], [7.314, 4.07, 9.458], [9.262, 3.897, 6.48], [3.867, 6.323, 8.308], [3.342, 9.78, 9.048], [5.434, 0.229, 7.736], [4.122, 8.143, 5.921], [3.579, 9.103, 12.449], [6.134, 4.733, 8.609], [9.126, 5.378, 7.121], [7.634, 10.082, 6.079], [3.843, 5.244, 7.114], [1.393, 3.354, 15.473], [5.273, 6.455, 20.799], [5.272, 9.178, 20.605], [-0.066, 0.84, 16.866], [8.773, 6.455, 20.797], [7.025, 3.969, 22.56], [3.819, 7.33, 13.762], [6.986, 2.54, 18.858], [8.775, 9.178, 20.606], [0.022, 1.528, 22.61], [8.773, 2.676, 22.187], [8.622, 3.866, 18.481], [7.089, 1.123, 17.419], [3.522, 3.969, 22.56], [8.771, 1.204, 20.797], [3.755, 6.294, 17.096], [3.522, 6.777, 22.612], [7.022, 1.527, 22.616], [8.759, 8.82, 18.456], [8.848, 2.253, 17.182], [3.075, 2.611, 15.078], [8.774, 7.925, 22.189], [0.023, 6.777, 22.612], [0.024, 9.22, 22.563], [5.195, 4.893, 16.791], [1.939, 3.891, 18.559], [5.59, 2.285, 16.749], [7.033, -0.143, 18.989], [6.986, 5.052, 18.954], [0.114, 7.904, 18.197], [-0.014, -0.048, 18.892], [0.022, 3.97, 22.56], [1.774, 2.675, 22.187], [6.961, 8.817, 15.611], [3.579, 5.182, 18.935], [2.969, 7.068, 15.456], [7.023, 9.218, 22.563], [3.349, 7.842, 18.316], [8.28, 7.65, 16.634], [8.775, 3.929, 20.603], [3.545, 2.658, 18.513], [1.774, 9.178, 20.606], [5.274, 3.929, 20.604], [5.274, 1.204, 20.8], [5.735, -0.456, 16.845], [5.274, 2.676, 22.187], [7.022, 5.34, 21.087], [9.693, 6.576, 11.992], [2.004, 4.941, 16.805], [8.53, 4.914, 16.785], [1.774, 1.204, 20.798], [1.612, -0.305, 16.783], [3.523, 1.528, 22.613], [3.523, 0.089, 21.088], [5.29, 3.637, 18.43], [7.024, 6.777, 22.614], [1.772, 3.929, 20.604], [1.773, 7.925, 22.188], [-0.006, 4.741, 18.88], [5.494, 7.481, 16.873], [0.022, 5.339, 21.086], [5.274, 7.926, 22.189], [0.022, 0.089, 21.087], [1.772, 6.456, 20.796], [3.523, 9.219, 22.564], [3.571, -0.228, 18.912], [7.047, 7.846, 18.871], [1.75, 9.143, 18.49], [5.443, 8.442, 14.274], [7.022, 0.09, 21.089], [3.522, 5.34, 21.086], [5.295, 8.873, 18.496], [3.321, 2.802, 11.332], [8.824, 3.457, 15.034], [1.111, 2.464, 17.38], [5.048, 3.537, 14.851], [0.055, 1.859, 15.126], [4.326, 5.56, 13.181], [5.141, 10.117, 13.3], [10.306, 6.318, 16.549], [1.097, 10.066, 12.652], [8.322, 8.826, 14.047], [7.026, 6.285, 17.423], [3.883, 4.802, 11.5], [4.842, 1.433, 12.944], [7.352, 5.378, 11.663], [3.574, 1.072, 16.928], [0.674, 5.778, 12.803]]}, "run_times": ["melt and quench of 2 cells with the learned potential PET-MAD, 64 runs (160 atoms): 2,110 to 10,808 s each on 4 vCPUs (AMD EPYC, Intel Xeon).", "r²SCAN relaxation, 128 runs (160 atoms): 82 to 822 s each on 16 vCPUs (AMD EPYC, Intel Xeon).", "HSE06 single point, 4 runs (160 atoms): 378 to 899 s each on 16 vCPUs (AMD EPYC, Intel Xeon)."]}